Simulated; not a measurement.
{"formula": "NbCuP2", "space_group": "Pnma", "property": "electric field gradients and quadrupole couplings", "method": {"name": "r²SCAN", "program": "dft", "known_error": "In our tests on 74 crystals, 83 quadrupole couplings of various elements lay typically 10% from the measured ones, and within 25% four times in five, though small ones can be far off."}, "notes": ["The gradients are for atoms at rest. Vzz is the tensor's principal value of largest size. A coupling is the size of eQVzz/h, for the isotope's tabulated quadrupole moment Q (Stone, IAEA, INDC(NDS)-0833, 2021). A site's number counts its element's sites in the structure's order."], "caution": "Some of these results are doubtful; see the notes after them.", "values": {"sites": {"Nb": {"Vzz_1e21_V_per_m2": -1.85, "asymmetry": 0.99, "isotope": "93Nb", "quadrupole_coupling_size_MHz": 14.3, "highest_NQR_line_MHz": 2.18}, "Cu": {"Vzz_1e21_V_per_m2": -0.69, "asymmetry": 0.84, "Vzz_axis": "towards a neighbouring P", "isotope": "63Cu", "quadrupole_coupling_size_MHz": 3.65, "highest_NQR_line_MHz": 2.02}, "P1": {"Vzz_1e21_V_per_m2": 1.75, "asymmetry": 0.49}, "P2": {"Vzz_1e21_V_per_m2": 5.87, "asymmetry": 0.82}}}, "structure": {"cell": {"a": 5.628, "b": 3.369, "c": 12.213}, "sites": [["Nb", "4c", 0.0111, 0.25, 0.1687], ["Cu", "4c", 0.0305, 0.25, 0.4127], ["P", "4c", 0.1498, 0.25, 0.6959], ["P", "4c", 0.1803, 0.25, 0.9665]], "relaxed_in": "r²SCAN", "starting_structure": "a calculated one from the Alexandria database"}, "ground_state": {"method": "r²SCAN", "program": "dft", "energy_above_hull_meV_per_atom": 91, "magnetic_order": "none"}, "notes_on_the_results": {"notes": ["By Löwdin's projections, Cu's d orbitals hold 9.64 electrons, and dxy + dx²−y² − (dxz + dyz)/2 − dz² is −0.04, with z along the axis of Vzz. These counts move charge from anions to cations, so they compare only between sites with like neighbours, and to about 0.03 electron. A positive imbalance makes Vzz more positive, but uneven p orbitals, which aren't counted, often outweigh it.", "At Nb, P1 and P2, a coarser mesh of k-points may change the gradient by up to a quarter, or by 0.04 × 10²¹ V/m² where it is small.", "Where the asymmetry is near 1, Vzz's sign and axis say little."]}, "run_times": {"this_property": ["r²SCAN single point with electric field gradients, 2 runs (16 atoms): 12 s (396 k-points) and 36 s (810 k-points) on 16 vCPUs (Intel Xeon).", "r²SCAN single point (16 atoms, 396 k-points): 20 s on 16 vCPUs (Intel Xeon).", "Together these used 18 vCPU-minutes."]}}